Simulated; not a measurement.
{"step": "Si2H6* → SiH3SiH2* + H*", "covered_by": "hfac*, 3 in the cell, or 1.9 a nm²", "abbreviations": {"hfac": "hexafluoroacetylacetonate, C5HO2F6"}, "face": "Ir(111)", "about": "Part of a network of reactions for the thermal atomic layer deposition of Ir on itself. The slab was cut from the crystal at rev-vdW-DF2's lattice (a = 3.859 Å), and is 11.1 Å thick, with its lowest 67% of atoms held. In rev-vdW-DF2's tests of this slab with Cl, CO and an adatom, a finer k-mesh than the energies' moved an energy of adsorption by up to 0.02 eV (1.0%), a wider cell (where the site was the same) by 0.05 eV (2.3%), and more held layers by 0.06 eV (2.9%), where the percentages are of those energies' mean size.", "method": "Plane-wave PAW DFT in our DFT code. rev-vdW-DF2 made the structures and vibrations, from starts that learned potentials proposed, and r²SCAN+rVV10, optB88-vdW and RPBE are single points on those structures. optB88-vdW is close kin to rev-vdW-DF2, so their agreement shows little. RPBE has no dispersion, so it binds large fragments too weakly, to the slab and to each other. A star marks what is adsorbed. Energies are electronic, with no zero-point energy unless they say so. PET-MAD ran with D3 dispersion. The slab is Ir150, with its lowest 100 atoms held, in a cell of 1.61 nm² by 32.5 Å, with a dipole correction. Its k-mesh is 2×2 shifted for structures and 3×3 shifted for energies, which are extrapolated from a Gaussian smearing of 0.2 eV. Each energy had a search for lower electronic states. rev-vdW-DF2's also tested for a magnet, and the other methods have spin only where it found one. In a bond or a structure the slab's atoms are marked (s) and the layer's (l), and z is from the slab's highest atom under the layer alone. Atoms count as bonded within 1.22 times the sum of their covalent radii plus 0.1 Å, and hollows of different stacking aren't told apart. Wavenumbers are with the slab held still, so by the reduced mass the stretch of a bond to one of its atoms is too low, by up to about half where that atom is much the lighter. The layer is held still too, so the stretch of a heavy atom's bond to one of its light atoms can be several times too low. The layer's copies are spectators, and whatever the equation names is added to them. Every structure has that same count, which stay whole on the slab but are arranged anew, and its energy is taken against the layer alone, as its own search arranged it, which needn't be the lowest way. What is added can squeeze the spectators into the rest of a small cell, which can cost more than on a wide face at this coverage. Only a metal atom that is added, bare or in a complex, may bond to spectators, and not if one of its ligands is their like. Any other bond to one counts as another species, and so as another step. Whether such a layer would form, or last at a process's temperature, isn't tested here. Each reactant and product is at its lowest found, in a cell of its own with the whole layer. But Si2H6* was sought by landing the free molecule, so a lower form may lie behind a barrier. A path may pass through such a form, and the values still count from the given one.", "the_layer_alone_in_rev-vdW-DF2": {"copies_by_their_bonds": {"C to 1 Ir (×2); O to 1 Ir (×2)": 3}}, "search": "The learned potential PET-MAD began 36 scans and 80 guesses with the bonds half made, and refined the lowest.", "known_errors": ["Against 15 barriers of small molecules on Ru, Rh, Ir and NiAl, derived from measurements (three are those of functionals that match molecular beams, one of them RPBE), the mean absolute error was 0.41 eV (46% of the mean size) in rev-vdW-DF2, 0.50 (55%) in r²SCAN+rVV10, 0.35 (39%) in optB88-vdW and 0.16 (18%) in RPBE. On average rev-vdW-DF2 put the 7 from the gas 0.56 eV (77%) too low, the 5 splittings on the surface 0.29 eV (31%) too low and the 3 recombinations 0.28 eV (22%) too high. In rev-vdW-DF2, 29 differences between them of over 0.2 eV (0.87 on average) were 58% off, and 86% had the right sign. So rev-vdW-DF2 missed our pass mark (0.2 eV and 25%, with differences under 50% off and 85% right in sign). RPBE met it. Trends between faces are barely tested. No measured case had a halogen, a precursor or a large ligand, or was on Mo or a silicide.", "That check is of clean faces. Among spectators only two values were checked, water's binding among O on Ru and CO's barrier to burning among O on Rh (with 0.44 of a layer, against the measured 0.5), and the mean absolute error was 0.18 eV (20% of the mean size) in rev-vdW-DF2, 0.33 (37%) in r²SCAN+rVV10, 0.18 (21%) in optB88-vdW and 0.27 (30%) in RPBE. These are too few for a pass.", "A lower arrangement may exist. A fragment that is no step's reactant has seldom had such a start.", "Of 161 random states and tops on covered faces, a search twice as long from another seed found one lower by over 0.1 eV for 29 (18%), by 1.12 eV at most, and only a higher one for 25. It found one for 1 of the 2 that had none.", "In 14 random cases with no spin in the narrower cells, VASP's r²SCAN+rVV10 gave the saddles' heights over their two ends within 0.008 eV of this program's on average (1.0% of their mean size), and 0.04 eV at worst."], "outcome": "Its barrier is unknown, which doesn't show that the step is slow. The search with the potential found no path from these reactants to these products. That may mean that the layer leaves it no room or reacts with it, or only that the search failed.", "notes": ["SiH3SiH2* stayed whole only on top of the layer, so no energy or rate is taken from the products."], "doubts": ["Some of these results are doubtful; see the notes after them."], "notes_on_the_results": {"doubts": ["In rev-vdW-DF2 1 of 4 starts of Si2H6* didn't stay as they were. The lowest of those became SiH3Si* + 3 H*, 3.02 eV below the given state, which may be short-lived.", "On PET-MAD 37 of 56 starts of Si2H6* broke up, so it may split where it reaches the slab, as most of those starts put it in a ready hole in the layer. Its state is only the lowest that stayed whole."]}, "run_times": ["a search for a fragment's layers with the learned potential PET-MAD (234 atoms): 5,997 s on 16 vCPUs (AMD EPYC).", "anneals by molecular dynamics, and relaxations with a learned potential, and not DFT (192 atoms): 169 s on one shared H100.", "relaxations with a learned potential, and not DFT (192 atoms): 3 s on one shared H100.", "rev-vdW-DF2 relaxation of a slab in our DFT code, 4 runs (192 atoms): 476 to 725 s each on 16 vCPUs (AMD EPYC).", "a run of our DFT code that needed more memory (192 atoms): 425 s on 16 vCPUs (AMD EPYC).", "a run of our DFT code that needed more memory (192 atoms): 1,212 s on 32 vCPUs (AMD EPYC).", "rev-vdW-DF2 single point on a slab in our DFT code, with a search for lower electronic states (192 atoms): 1,584 s on 60 vCPUs (Intel Xeon).", "a search for a fragment's poses with the learned potential PET-MAD (158 atoms): 569 s on 16 vCPUs (AMD EPYC).", "a search for a fragment's poses among spectators with the learned potential PET-MAD (200 atoms): 980 s on 16 vCPUs (AMD EPYC).", "a search for a step's saddles with the learned potential PET-MAD (200 atoms): 4,103 s on 16 vCPUs (Intel Xeon)."]}